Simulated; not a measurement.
{"formula": "AgCuCdGeSe4", "space_group": "I-4", "property": "second-order optical susceptibility", "method": {"name": "r²SCAN perturbation theory to third order, for the electrons at low frequency with the ions held, on the structure from r²SCAN+rVV10", "program": "The DFT code, with our own scripts for the figures over directions", "known_error": "The error of these figures isn't known, since our tests against measurement counted no such run."}, "notes": ["The response has local fields but no excitons, and keeps r²SCAN's own gap, which is about 0.2 eV on its k-mesh, though a mesh can miss the band edges.", "Copper's filled 3d levels lie too high in r²SCAN, which often makes the gap far too narrow, so the electrons' response may be several times too large.", "The remaining notes are on the crystal's structure and ground state.", "r²SCAN+rVV10 puts Cu's and Ag's filled d levels too high, so such a compound's gap is typically 0.6 to 1.1 eV too narrow, and can close."], "caution": "Some of these results are doubtful; see the notes after them.", "structure": {"cell": {"a": 5.863, "c": 11.303}, "sites": [["Ag", "2a", 0, 0, 0], ["Cu", "2b", 0, 0, 0.5], ["Cd", "2c", 0, 0.5, 0.25], ["Ge", "2d", 0, 0.5, 0.75], ["Se", "8g", 0.2134, 0.2544, 0.6222]], "relaxed_in": "r²SCAN+rVV10", "starting_structure": "a calculated one from the Open Quantum Materials Database"}, "values": {"powder_d_pm_per_V": null, "largest_d_with_pump_and_harmonic_polarised_alike_pm_per_V": null}, "ground_state": {"method": "r²SCAN+rVV10", "program": "dft", "energy_above_hull_meV_per_atom": 13, "magnetic_order": "none"}, "notes_on_the_results": {"notes": ["This run failed a check, so its figures are only in these notes, as calculated, and aren't given as values. In r²SCAN+rVV10 the gap is only 0.13 eV, under our limit of 0.3 eV, below which a response of third order may be far off. In r²SCAN+rVV10 the least direct gap is only 0.13 eV, under our limit of 0.7 eV, below which a response of third order depends strongly on the gap, and may not be converged.", "d = χ⁽²⁾/2 in pm/V, with x, y and z along a, b and c: d₁₄ = +302, d₃₁ = +90.2, and symmetry gives the rest.", "Kurtz and Perry's root mean square over orientations, as for a powder, is 266 pm/V. With the pump and its harmonic polarised alike, d reaches 364 pm/V, at θ = 55° from z and φ = 37° from x.", "The electrons' refractive index at low frequency is 3.385 for light polarised across c and 3.411 along it. Miller's ratio, the powder's d over the cube of the mean susceptibility of 10.5, is 0.229 pm/V. The run bounds its own numerical error at 0.96 pm/V in an entry of d."]}, "run_times": {"this_property": ["r²SCAN DFPT Raman tensors and χ⁽²⁾ with their ground state (8 atoms, 4×4×4 k-mesh, 8×8×8 k-mesh for the density and further k-points of its own for the field's response): 19 min on 16 vCPUs (AMD EPYC)."]}}